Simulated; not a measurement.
{"material": "amorphous SiO₂/largely crystalline HfO₂ with an oxide layer of 75% Sc and 25% P", "family": "dipole layers between amorphous silica and largely crystalline hafnia", "design": {"dopant": "P", "codopant": "Sc", "share": 75}, "added_cations_1e14_per_cm2": {"P": 1.81, "Sc": 5.44}, "method": "Learned potentials made this structure. NEP89 quenched the two films, and PET-MAD relaxed them, and then, with every mass set to 25 u, melted the middle of the stack at 5000 K, held it at 3200 K for 4.5 ps, cooled it to 1400 K in 9 ps and then to 100 K, and relaxed it. r²SCAN at 500 eV (PAW, Γ point, dipole correction) then relaxed it for up to 12 steps, towards 0.12 eV/Å. Atoms tagged 0 stayed where the potentials put them, and those tagged 2 moved as one body. The undoped stacks' and crystalline oxides' values were calculated beforehand in the DFT code, with the same PAW files. A threshold shift is the vacuum step of a blank, which is the same stack with a layer of HfO₂, less this stack's. In trials with P alone, no chain of bonds joined the silica to the hafnia in 3 of 16 cells. The shift of such a cell is that of two separate faces with the oxide between them, and not of a bonded gate stack.", "check_against_measurements": "This method missed its check: for six elements, differences between mean shifts were 0.32 V off, where 0.25 was allowed and predicting no change gives 0.44. That supports a large change's direction, and not its size. The other quantities are unchecked. No measured shift was compared for P. Measured with Sc alone, in other stacks: −0.05 V for a whole film of its oxide, with fixed charge taken out (Adachi et al., ECS Transactions 11(4), 157, 2007).", "limits": "There is no silicon channel, gate metal or fixed charge, and the layer was put at the interface by hand. The potentials have no explicit long-range electrostatics. PET-MAD's energies favour large dipoles more than r²SCAN's do, so it probably exaggerates differences between layers. The slab's free faces can set its gap. The melt's height is fixed by an assumed volume for each oxide, which the added thickness mostly repeats.", "note": "This is one small glass. Its step scatters from glass to glass by 0.6 to 1.2 V, depending on the layer, so only the mean of many is a prediction. A state's shares are as the DFT code divides it among the atoms, and another division would give other shares.", "zero_of_the_shifts": "The blank only adds HfO₂ to HfO₂, which should shift nothing, yet its vacuum step lies 0.26 ± 0.05 V from that of the stack with no layer, for an unknown cause. So the zero of these shifts is unsure by about that much, and those from the blank were mostly more negative than the measured ones. This layer's mean shift is negative from the blank and positive from the stack with no layer, so the calculation doesn't show which way it moves a threshold.", "threshold_shift_of_all_cells_V": {"mean": -0.219, "standard_error": 0.077, "cells": 128, "mean_from_the_stack_with_no_layer": 0.046}, "r2SCAN": {"vacuum_step_hafnia_less_silica_eV": -0.867, "slab_gap_eV": 3.891, "highest_filled_state_shares": {"O": 0.93, "Si": 0.01, "Hf": 0.01, "Sc": 0.05, "P": 0.0}, "lowest_empty_state_shares": {"O": 0.21, "Si": 0.02, "Hf": 0.0, "Sc": 0.77, "P": 0.0}, "threshold_shift_V": -0.924, "largest_force_left_eV_per_angstrom": 0.092, "dopants": {"P": {"effective_coordination_number": 3.87, "oxygen_bond_angstrom": 1.541, "share_of_its_oxygens_on_Si": 0.25, "share_of_its_oxygens_on_Hf": 0.62}, "Sc": {"effective_coordination_number": 4.55, "oxygen_bond_angstrom": 2.065, "share_of_its_oxygens_on_Si": 0.24, "share_of_its_oxygens_on_Hf": 0.64}}, "Si_O_Si_bridges": 43, "oxygens_on_one_Si": 10, "O_O_bonds": 0}, "structure_from_the_learned_potentials": {"cell_angstrom": [10.5, 10.5, 29.0], "elements": "O O Si O Si O Si O O O O Si O Si O O Si O O O O O O Si O O O O Si O O O Si Si Si O O Si O O Si O Si O O Si Si O O Si O Si Si O Si Si O O O O O O O O O O O Si O O Si Si Hf O O Hf O Hf Hf O O O O O O Hf O Hf O O O O O Hf Hf O Hf Hf O O Hf Hf O O Hf Hf Hf O O Hf O Hf O O O O O O Hf Hf O O O Hf O Hf O O O O O O O O O O O O Hf O O O Hf Hf Sc Sc O O O Sc O O O O O O O P P Sc O O Sc O Sc O", "tags": "1110001100010010101011111100111101111010010011000101000010111001101101012222221122122222112122221221112112112121112222121212112111211111211211211111111111111111111111", "positions_angstrom": [[6.91, 2.986, 10.834], [3.452, 5.675, 10.136], [0.336, 6.28, 10.894], [10.055, 2.446, 9.079], [4.059, 4.326, 6.129], [10.076, 6.903, 7.92], [3.103, 6.417, 11.543], [8.171, 4.657, 12.603], [9.13, 8.247, 6.042], [6.52, 6.773, 7.883], [8.006, 0.011, 5.974], [4.435, 8.917, 10.672], [5.602, 4.932, 6.063], [1.937, 6.441, 5.821], [1.025, 7.382, 9.88], [5.473, 0.71, 6.711], [4.687, 5.107, 13.931], [7.048, 4.171, 8.115], [7.017, 7.417, 12.456], [9.766, 10.467, 7.827], [8.808, 0.608, 10.41], [5.426, 8.006, 9.799], [3.492, 9.758, 9.663], [3.668, 0.861, 9.536], [4.743, 3.55, 9.503], [9.576, 6.819, 11.72], [3.003, 5.303, 5.283], [2.064, 6.485, 7.446], [9.632, 0.148, 11.804], [5.648, 4.152, 12.998], [1.965, 3.632, 9.342], [4.053, 6.106, 12.804], [3.913, 1.186, 6.555], [8.286, 7.82, 11.6], [6.303, 3.951, 9.566], [6.736, 1.428, 13.35], [9.761, 7.094, 14.57], [9.46, 9.825, 6.337], [6.462, 5.261, 10.556], [7.665, 1.368, 8.168], [1.809, 9.397, 6.078], [8.029, 7.922, 9.969], [6.841, 5.403, 7.06], [6.835, 9.361, 8.087], [8.896, 9.261, 12.101], [0.482, 3.453, 9.954], [6.793, 7.977, 8.942], [0.389, 10.054, 5.553], [3.007, 0.001, 5.846], [8.125, 1.585, 14.066], [3.948, 2.685, 5.836], [3.377, 4.375, 9.178], [1.074, 7.456, 8.281], [0.328, 6.162, 5.516], [9.141, 1.09, 8.843], [9.542, 6.713, 6.394], [5.247, 1.067, 9.85], [3.537, 4.511, 7.609], [5.314, 9.694, 11.834], [8.633, 3.098, 14.769], [10.363, 4.94, 10.1], [3.166, 1.264, 8.001], [1.465, 8.93, 7.641], [0.604, 2.775, 11.393], [3.372, 7.996, 11.458], [2.218, 7.992, 5.316], [0.735, 0.216, 11.694], [6.807, 4.359, 11.898], [8.254, 5.712, 6.28], [2.823, 1.503, 10.78], [6.946, 0.243, 7.217], [1.632, 1.614, 11.896], [10.023, 8.574, 23.28], [3.019, 2.077, 21.711], [8.268, 4.481, 23.707], [8.272, 0.667, 22.192], [10.017, 2.079, 21.708], [4.77, 0.667, 22.195], [1.677, 3.546, 14.755], [8.231, 0.89, 20.051], [3.02, 7.325, 21.695], [1.271, 9.719, 23.712], [1.399, 8.647, 19.434], [8.274, 9.723, 23.713], [10.021, 4.798, 21.892], [6.522, 8.576, 23.284], [6.52, 10.052, 21.902], [1.273, 5.912, 22.175], [1.02, 4.814, 16.304], [4.756, 3.348, 19.934], [4.768, 9.722, 23.717], [8.331, 8.652, 19.776], [10.026, 7.325, 21.692], [3.022, 3.33, 23.293], [6.52, 3.334, 23.288], [8.269, 2.037, 23.664], [3.021, 2.216, 19.548], [10.019, 3.331, 23.29], [10.022, 10.052, 21.896], [8.368, 3.444, 19.686], [4.894, 10.138, 18.386], [8.092, 4.875, 18.169], [4.772, 2.035, 23.668], [3.161, 6.097, 18.15], [6.555, 7.536, 19.581], [1.271, 0.666, 22.19], [9.929, 2.134, 19.608], [1.336, 6.178, 20.027], [1.271, 7.276, 23.65], [10.032, 7.456, 19.524], [1.271, 4.475, 23.708], [1.548, 4.888, 18.207], [1.043, 3.348, 19.423], [6.553, 8.784, 17.877], [6.521, 4.798, 21.887], [8.274, 7.283, 23.646], [6.516, 2.078, 21.708], [3.023, 4.795, 21.894], [3.107, 7.458, 19.579], [8.272, 5.916, 22.173], [9.979, 8.579, 17.712], [4.772, 4.479, 23.709], [8.222, 6.141, 19.933], [3.021, 8.574, 23.283], [1.247, 0.89, 20.028], [9.143, 5.301, 14.194], [1.267, 2.032, 23.665], [4.828, 6.184, 20.083], [1.798, 9.841, 16.229], [3.122, 3.553, 18.005], [6.523, 7.328, 21.694], [4.771, 8.708, 19.786], [6.448, 3.677, 18.03], [1.935, 7.394, 16.05], [8.277, 5.638, 16.144], [0.352, 2.161, 15.716], [4.775, 7.282, 23.646], [6.507, 0.848, 18.1], [6.528, 2.293, 19.561], [3.021, 10.05, 21.899], [10.077, 5.921, 18.158], [4.793, 0.878, 20.04], [4.772, 5.914, 22.173], [1.193, 10.185, 18.172], [6.403, 0.889, 11.371], [5.478, 8.165, 13.63], [8.55, 1.016, 15.642], [3.592, 8.674, 17.452], [0.336, 4.466, 13.764], [4.765, 4.758, 18.521], [2.056, 2.037, 13.37], [3.551, 4.272, 14.672], [3.754, 8.743, 14.9], [9.11, 3.067, 17.291], [9.272, 1.153, 13.029], [6.652, 8.645, 14.993], [5.532, 6.173, 14.832], [2.794, 8.656, 16.06], [9.388, 2.335, 16.001], [6.748, 7.149, 16.164], [1.581, 6.013, 11.9], [6.449, 6.195, 18.023], [8.217, 10.054, 18.35], [3.063, 0.684, 18.182], [10.498, 7.018, 16.326], [9.989, 0.726, 18.104]]}, "structure_after_r2SCAN": {"cell_angstrom": [10.5, 10.5, 29.0], "elements": "O O Si O Si O Si O O O O Si O Si O O Si O O O O O O Si O O O O Si O O O Si Si Si O O Si O O Si O Si O O Si Si O O Si O Si Si O Si Si O O O O O O O O O O O Si O O Si Si Hf O O Hf O Hf Hf O O O O O O Hf O Hf O O O O O Hf Hf O Hf Hf O O Hf Hf O O Hf Hf Hf O O Hf O Hf O O O O O O Hf Hf O O O Hf O Hf O O O O O O O O O O O O Hf O O O Hf Hf Sc Sc O O O Sc O O O O O O O P P Sc O O Sc O Sc O", "tags": "1110001100010010101011111100111101111010010011000101000010111001101101012222221122122222112122221221112112112121112222121212112111211111211211211111111111111111111111", "positions_angstrom": [[7.002, 2.841, 10.733], [3.477, 5.578, 10.135], [0.431, 6.214, 10.879], [10.055, 2.446, 9.079], [4.059, 4.326, 6.129], [10.076, 6.903, 7.92], [3.178, 6.276, 11.573], [8.337, 4.395, 12.542], [9.13, 8.247, 6.042], [6.52, 6.773, 7.883], [8.006, 0.011, 5.974], [4.464, 8.825, 10.704], [5.602, 4.932, 6.063], [1.937, 6.441, 5.821], [1.079, 7.344, 9.876], [5.473, 0.71, 6.711], [4.825, 4.803, 13.859], [7.048, 4.171, 8.115], [7.096, 7.236, 12.349], [9.766, 10.467, 7.827], [8.824, 0.509, 10.366], [5.45, 7.936, 9.81], [3.512, 9.649, 9.677], [3.737, 0.747, 9.479], [4.783, 3.46, 9.477], [9.627, 6.703, 11.646], [3.003, 5.303, 5.283], [2.064, 6.485, 7.446], [9.728, -0.025, 11.675], [5.798, 3.875, 12.918], [2.024, 3.514, 9.307], [4.133, 5.804, 12.773], [3.913, 1.186, 6.555], [8.354, 7.693, 11.52], [6.339, 3.865, 9.547], [6.926, 1.136, 13.29], [10.025, 6.582, 14.536], [9.46, 9.825, 6.337], [6.546, 5.133, 10.575], [7.665, 1.368, 8.168], [1.809, 9.397, 6.078], [8.069, 7.893, 9.91], [6.841, 5.403, 7.06], [6.835, 9.361, 8.087], [8.957, 9.126, 12.039], [0.561, 3.362, 9.959], [6.793, 7.977, 8.942], [0.389, 10.054, 5.553], [3.007, 0.001, 5.846], [8.32, 1.235, 13.989], [3.948, 2.685, 5.836], [3.416, 4.288, 9.17], [1.074, 7.456, 8.281], [0.328, 6.162, 5.516], [9.141, 1.09, 8.843], [9.542, 6.713, 6.394], [5.324, 0.925, 9.745], [3.537, 4.511, 7.609], [5.374, 9.62, 11.812], [8.881, 2.675, 14.76], [10.487, 4.858, 10.109], [3.166, 1.264, 8.001], [1.465, 8.93, 7.641], [0.724, 2.603, 11.353], [3.486, 7.851, 11.533], [2.218, 7.992, 5.316], [0.818, 0.023, 11.441], [6.955, 4.165, 11.843], [8.254, 5.712, 6.28], [2.944, 1.419, 10.715], [6.946, 0.243, 7.217], [1.723, 1.386, 11.774], [10.316, 7.807, 23.141], [3.313, 1.31, 21.572], [8.562, 3.714, 23.568], [8.565, -0.1, 22.052], [10.311, 1.312, 21.569], [5.064, -0.1, 22.056], [1.921, 3.08, 14.667], [8.529, 0.159, 19.917], [3.313, 6.558, 21.556], [1.565, 8.952, 23.573], [1.708, 7.912, 19.321], [8.568, 8.956, 23.573], [10.315, 4.03, 21.753], [6.815, 7.808, 23.145], [6.813, 9.284, 21.763], [1.566, 5.145, 22.036], [1.239, 4.275, 16.226], [5.032, 2.619, 19.762], [5.061, 8.955, 23.578], [8.618, 7.924, 19.658], [10.32, 6.558, 21.553], [3.315, 2.563, 23.154], [6.814, 2.566, 23.149], [8.562, 1.27, 23.525], [3.299, 1.495, 19.406], [10.313, 2.564, 23.151], [10.316, 9.284, 21.757], [8.636, 2.732, 19.569], [5.178, 9.44, 18.238], [8.355, 4.218, 18.046], [5.066, 1.268, 23.529], [3.417, 5.409, 17.998], [6.829, 6.813, 19.464], [1.565, -0.101, 22.051], [10.196, 1.443, 19.488], [1.636, 5.429, 19.904], [1.564, 6.509, 23.511], [10.322, 6.759, 19.425], [1.565, 3.708, 23.569], [1.81, 4.192, 18.132], [1.336, 2.619, 19.324], [6.862, 8.082, 17.773], [6.815, 4.031, 21.748], [8.567, 6.516, 23.507], [6.81, 1.31, 21.568], [3.316, 4.028, 21.755], [3.403, 6.728, 19.466], [8.565, 5.148, 22.034], [10.304, 7.927, 17.635], [5.066, 3.712, 23.569], [8.483, 5.412, 19.807], [3.314, 7.806, 23.143], [1.527, 0.148, 19.891], [9.403, 4.81, 14.145], [1.56, 1.265, 23.526], [5.107, 5.439, 19.942], [2.001, 9.193, 16.138], [3.37, 2.851, 17.858], [6.816, 6.561, 21.555], [5.046, 7.982, 19.621], [6.743, 2.981, 17.894], [2.289, 6.77, 15.786], [8.546, 5.094, 16.07], [0.623, 1.624, 15.569], [5.068, 6.515, 23.507], [6.798, 0.144, 17.968], [6.814, 1.583, 19.424], [3.314, 9.283, 21.76], [10.356, 5.262, 18.069], [5.085, 0.142, 19.904], [5.065, 5.147, 22.034], [1.442, 9.481, 18.084], [6.471, 0.744, 11.296], [5.681, 7.883, 13.636], [8.792, 0.536, 15.486], [3.904, 8.018, 17.241], [0.603, 4.007, 13.666], [5.038, 4.047, 18.351], [2.214, 1.624, 13.262], [3.754, 3.885, 14.594], [3.96, 8.362, 14.728], [9.449, 2.473, 17.221], [9.486, 0.971, 12.92], [6.888, 8.216, 15.016], [5.703, 5.826, 14.758], [3.053, 8.081, 15.898], [9.674, 1.797, 15.897], [7.013, 6.643, 16.104], [1.637, 5.955, 11.925], [6.695, 5.51, 17.885], [8.516, 9.361, 18.246], [3.348, -0.022, 18.052], [10.861, 6.398, 16.244], [10.261, 0.066, 17.954]]}, "run_times": ["melt and quench of 2 cells with the learned potential PET-MAD, 64 runs (166 atoms): 2,189 to 5,757 s each on 4 vCPUs (AMD EPYC, Intel Xeon).", "r²SCAN relaxation, 128 runs (166 atoms): 149 to 872 s each on 16 vCPUs (AMD EPYC, Intel Xeon).", "HSE06 single point, 4 runs (166 atoms): 520 to 951 s each on 16 vCPUs (AMD EPYC, Intel Xeon)."]}